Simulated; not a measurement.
{"formula": "Ag2AuF3", "space_group": "C2/m", "property": "phonon spectrum", "method": {"name": "harmonic phonons by finite displacements in r²SCAN", "program": "Our DFT code for the forces and phonopy 4.13 for the interpolation, with our own scripts for the force constants and sums", "known_error": "In our tests of r²SCAN, 11 of 136 crystals with a measured structure had an imaginary mode, and in 7 crystals whose lowest mode was at 20i to 73i cm⁻¹, VASP's lay within 9 cm⁻¹ of it."}, "notes": ["The force constants are from frozen waves at 12 distinct wavevectors, on a superlattice that is at least 16 Å across.", "The electrons are smeared by 0.15 eV, which weakens any anomaly that comes from the Fermi surface.", "The zone's boundary is listed only where a wave doubles the cell.", "The k-points can move a metal's low modes far: in our tests a denser mesh raised one by half in one metal, and made a large imaginary one real in another.", "The spectrum is that of this magnetic state, and weak moments that the real metal lacks could hide an instability.", "The dispersion's lines are in the reciprocal axes of the conventional cell, and run from Γ up to the wave that doubles the primitive cell. A point with * is interpolated, which is least sure for the lowest branches, and can make a real mode imaginary.", "A negative frequency is an imaginary one.", "Wavevectors q are in the reciprocal axes of the conventional cell.", "The values leave out spin–orbit coupling.", "The remaining notes are on the crystal's structure and ground state.", "Without a U, r²SCAN can turn an insulating oxide or halide with moments into a metal.", "r²SCAN can give a metal moments that are too large, or that the real one lacks, and can choose the wrong order."], "caution": "Some of these results are doubtful; see the notes after them.", "values": {"has_imaginary_modes": true, "most_imaginary_frequency_cm-1": -71, "most_imaginary_at": "q = (1, 0, 0)", "highest_frequency_cm-1": 405, "optical_frequencies_at_gamma_cm-1": [-56, -44, 37, 47, 68, 75, 75, 78, 81, 89, 96, 99, 105, 113, 113, 133, 150, 151, 163, 180, 192, 194, 206, 211, 220, 235, 288, 292, 342, 346, 358, 365, 374], "frequencies_at_zone_boundary_cm-1": {"q = (1, 0, 0)": [-71, -31, 28, 32, 33, 45, 49, 58, 76, 76, 82, 88, 90, 90, 103, 113, 118, 118, 139, 147, 151, 171, 173, 184, 194, 206, 208, 209, 224, 235, 270, 300, 349, 373, 400, 405], "q = (1, 0, 1/2)": [-71, -32, 25, 28, 42, 45, 50, 66, 70, 73, 77, 93, 93, 94, 99, 106, 106, 130, 148, 150, 151, 167, 172, 180, 196, 206, 206, 209, 224, 235, 270, 297, 353, 372, 401, 404], "q = (0, 0, 1/2)": [-53, -51, 29, 29, 34, 36, 54, 57, 64, 76, 77, 82, 93, 93, 96, 101, 110, 122, 146, 147, 152, 160, 173, 179, 207, 207, 211, 220, 237, 289, 291, 341, 350, 356, 366, 373], "q = (1/2, 1/2, 0)": [15, 23, 35, 49, 53, 60, 61, 66, 70, 72, 84, 91, 98, 104, 107, 112, 124, 125, 141, 161, 165, 172, 180, 187, 206, 217, 226, 229, 240, 279, 288, 302, 345, 360, 376, 380], "q = (1/2, 1/2, 1/2)": [15, 34, 45, 45, 49, 57, 60, 69, 70, 77, 83, 84, 91, 101, 117, 117, 122, 136, 137, 147, 165, 172, 184, 186, 207, 217, 225, 228, 241, 278, 288, 303, 344, 361, 376, 380]}, "dispersion_cm-1": {"(ζ, 0, 0)": {"ζ = 0": [-56, -44, 0, 0, 0, 37, 47, 68, 75, 75, 78, 81, 89, 96, 99, 105, 113, 113, 133, 150, 151, 163, 180, 192, 194, 206, 211, 220, 235, 288, 292, 342, 346, 358, 365, 374], "ζ = 1/2*": [-67, -34, 17, 19, 34, 39, 47, 67, 69, 77, 79, 85, 88, 92, 104, 107, 112, 117, 132, 151, 152, 169, 175, 185, 196, 208, 209, 222, 236, 244, 296, 298, 349, 371, 388, 391], "ζ = 1": [-71, -31, 28, 32, 33, 45, 49, 58, 76, 76, 82, 88, 90, 90, 103, 113, 118, 118, 139, 147, 151, 171, 173, 184, 194, 206, 208, 209, 224, 235, 270, 300, 349, 373, 400, 405]}, "(0, ζ, 0)": {"ζ = 0": [-56, -44, 0, 0, 0, 37, 47, 68, 75, 75, 78, 81, 89, 96, 99, 105, 113, 113, 133, 150, 151, 163, 180, 192, 194, 206, 211, 220, 235, 288, 292, 342, 346, 358, 365, 374], "ζ = 1/2*": [18, 20, 38, 47, 55, 60, 60, 67, 68, 73, 82, 92, 96, 106, 108, 110, 124, 127, 142, 160, 168, 168, 185, 186, 207, 219, 226, 228, 235, 281, 288, 302, 343, 360, 375, 381], "ζ = 1": [-71, -31, 28, 32, 33, 45, 49, 58, 76, 76, 82, 88, 90, 90, 103, 113, 118, 118, 139, 147, 151, 171, 173, 184, 194, 206, 208, 209, 224, 235, 270, 300, 349, 373, 400, 405]}, "(0, 0, ζ)": {"ζ = 0": [-56, -44, 0, 0, 0, 37, 47, 68, 75, 75, 78, 81, 89, 96, 99, 105, 113, 113, 133, 150, 151, 163, 180, 192, 194, 206, 211, 220, 235, 288, 292, 342, 346, 358, 365, 374], "ζ = 1/4*": [-55, -47, 16, 18, 30, 39, 43, 61, 72, 76, 81, 82, 90, 92, 100, 103, 109, 119, 137, 151, 155, 158, 179, 180, 203, 207, 211, 220, 236, 288, 292, 341, 348, 357, 365, 373], "ζ = 1/2": [-53, -51, 29, 29, 34, 36, 54, 57, 64, 76, 77, 82, 93, 93, 96, 101, 110, 122, 146, 147, 152, 160, 173, 179, 207, 207, 211, 220, 237, 289, 291, 341, 350, 356, 366, 373]}}, "density_of_states": {"bin_width_cm-1": 25, "percent_of_modes": [2, 9, 12, 12, 9, 6, 8, 6, 8, 5, 1, 4, 2, 3, 4, 4, 0], "percent_imaginary": 3.5}, "mean_frequency_cm-1": null, "zero_point_energy_meV_per_atom": null, "vibrational_entropy_J_per_K_mol_atoms": null, "isochoric_heat_capacity_J_per_K_mol_atoms": null}, "structure": {"cell": {"a": 13.009, "b": 3.242, "c": 9.466, "beta": 112.79}, "sites": [["Ag", "4i", 0.0162, 0, 0.3099], ["Ag", "4i", 0.3323, 0, 0.905], ["Au", "4i", 0.3909, 0, 0.4293], ["F", "4i", 0.1688, 0, 0.9031], ["F", "4i", 0.2157, 0, 0.3034], ["F", "4i", 0.4779, 0, 0.8565]], "relaxed_in": "r²SCAN", "starting_structure": "a calculated one from the Alexandria database"}, "ground_state": {"method": "r²SCAN", "program": "our DFT code", "energy_above_hull_meV_per_atom": 78, "magnetic_order": "ferromagnetic", "kind_of_order_is_decided_in_this_method": false}, "notes_on_the_results": {"notes": ["The imaginary modes weren't calculated again with more k-points, although too few can make one where the bands are steep.", "There are imaginary modes at 10 of the 12 wavevectors that were calculated. The lowest calculated mode is 71i cm⁻¹ at the zone-boundary point q = (1, 0, 0). It has 91% of its kinetic energy on F, and moves the atoms mostly along b. F moves furthest. So in r²SCAN the crystal would distort at 0 K, but that functional can invent such a mode in a magnetic metal. In our test it gave a stable ferromagnet (hcp Co) a mode of about 250i cm⁻¹ in two codes, where PBEsol has a real one at 266 cm⁻¹.", "The sums over the modes don't count as values, since they need every mode to be real. With every imaginary mode, which is 3.5% of all, taken as a real one of the same size, the sums over the zone give a mean frequency of 159 cm⁻¹, a zero-point energy of 29.6 meV per atom, and at 298 K an entropy of 38.8 and a heat capacity of 23.3 J/(K·mol of atoms).", "It's calculated as a metal, without LO–TO splitting, so if the real crystal has a gap, the top of each band of modes may be too low.", "The forces are those of its calculated ferromagnetic order at 0 K.", "The remaining notes are on the crystal's structure and ground state.", "The magnetic order is undecided, since the lowest states are too close to rank with confidence.", "Spin–orbit coupling takes the ground state's density of states at the Fermi level from 0.23 to 0.29 per eV per atom."]}, "run_times": {"this_property": ["Our DFT code, r²SCAN single point, 120 runs (spin-polarised): from 23 s (12 atoms, 432 k-points) to 15 min (72 atoms, 72 k-points) on 16 vCPUs, summing to 5.0 h.", "Our DFT code, r²SCAN single point, 58 runs (72 atoms, 72 k-points, spin-polarised): 5.1 to 18 min each on 32 vCPUs, summing to 7.2 h.", "phonopy, phonon spectrum and thermal properties from given force constants (12 atoms): 2 s on 4 vCPUs (AMD EPYC).", "phonopy, phonon density of states from given force constants (12 atoms): 2 s on 4 vCPUs (AMD EPYC).", "phonopy, phonon dispersion from given force constants (12 atoms): 2 s on 4 vCPUs (AMD EPYC).", "Together these used 312 vCPU-hours."]}}